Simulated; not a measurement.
{"formula": "SrCuScTeS2", "space_group": "Cmcm", "property": "electronic permittivity and Born charges", "method": {"name": "HSE06 perturbation theory, with the ions held, on the structure from r²SCAN", "program": "dft", "known_error": "In our tests of HSE06 on 19 crystals without moments, the electronic permittivity was typically 2% from the measured one, and at worst 35% too low."}, "notes": ["The structure's stability wasn't tested in HSE06.", "The values leave out spin–orbit coupling.", "The remaining notes are on the crystal's structure and ground state.", "r²SCAN puts Cu's and Ag's filled d levels too high, so such a compound's gap is typically 0.6 to 1.1 eV too narrow, and can close."], "caution": "Some of these results are doubtful; see the notes after them.", "values": {"electronic_permittivity": null, "refractive_index": null, "principal_refractive_indices": null, "birefringence": null, "reflectance_below_the_gap": null, "electronic_polarisability_Å3_per_formula_unit": null, "electronic_permittivity_tensor": null, "born_charges_e": null}, "structure": {"cell": {"a": 3.921, "b": 13.939, "c": 10.528}, "sites": [["Sr", "4c", 0, 0.2112, 0.25], ["Cu", "4c", 0, 0.5208, 0.25], ["Sc", "4a", 0, 0, 0], ["Te", "4c", 0, 0.9012, 0.25], ["S", "8f", 0, 0.3853, 0.5715]], "relaxed_in": "r²SCAN", "starting_structure": "a calculated one from the Open Quantum Materials Database"}, "ground_state": {"method": "r²SCAN", "program": "dft", "energy_above_hull_meV_per_atom": 94, "magnetic_order": "none"}, "notes_on_the_results": {"notes": ["The numbers that follow are only as calculated, and are too unsure to count as results. The response to a field didn't converge with the k-points of our usual mesh, and no finer one was run.", "Electronic permittivity ε∞, with the ions held: 6.74 along a, 5.36 along b and 7.00 along c, with a mean of 6.36. Well below the gap and above the vibrations, the mean gives a refractive index of 2.523, and the birefringence is 0.330.", "Born charges in e, as means over directions: Sr +2.80 (principal values +2.08, +2.71 and +3.61), Cu +0.30, Sc +3.74 (principal values +1.80, +4.58 and +4.85), Te −2.05 (principal values −2.81, −1.87 and −1.47), S −2.40 (principal values −3.07, −2.54 and −1.58).", "Where the gap without exact exchange is narrow or closed, as it is here, HSE06's electronic permittivity can be far off."]}, "run_times": {"this_property": ["HSE06 single point (12 atoms, 24 k-points): 20 s on 16 vCPUs (Intel Xeon).", "HSE06 DFPT permittivity and Born charges with their ground state (12 atoms, 24 k-points): 23 min on 16 vCPUs (Intel Xeon).", "Together these used 6.2 vCPU-hours."]}}